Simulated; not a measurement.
{"formula": "Ba16Pt3Ag5", "space_group": "Cm", "property": "Bader charges", "method": {"name": "r²SCAN, with Bader's analysis of the density", "program": "our DFT code", "known_error": "In our tests on over 100 crystals, our DFT code's and VASP's mean charges of an element differed by 0.01 e in the median, and by about 0.3 e at most, in perchlorates, where our DFT code's match a calculation with all the electrons."}, "notes": ["Sites are numbered by element in the order of the structure's list, and are given only where an element's atoms differ by 0.05 e or more.", "A Bader charge is not an oxidation state: in a salt it's usually smaller, and in an alloy it also counts how the atoms share the space.", "Our own script averages the atoms' charges, and gives any maximum of the density on a bond between two like atoms of a non-metal or metalloid to those atoms.", "Electrons between the atoms, as in an electride, count as an atom's unless the density has a maximum there.", "The values leave out spin–orbit coupling."], "structure": {"cell": {"a": 16.462, "b": 9.371, "c": 15.41, "beta": 89.91}, "sites": [["Ba", "2a", 0, 0, 0], ["Ba", "2a", 0.0024, 0, 0.4959], ["Ba", "2a", 0.1533, 0, 0.2206], ["Ba", "2a", 0.3152, 0, 0.7274], ["Ba", "2a", 0.4829, 0, 0.4811], ["Ba", "2a", 0.5022, 0, 0.9939], ["Ba", "2a", 0.6509, 0, 0.2219], ["Ba", "2a", 0.8325, 0, 0.7394], ["Ba", "4b", 0.0815, 0.2389, 0.7247], ["Ba", "4b", 0.2291, 0.2571, 0.9907], ["Ba", "4b", 0.2411, 0.2322, 0.4879], ["Ba", "4b", 0.4203, 0.2522, 0.2263], ["Pt", "2a", 0.1609, 0, 0.6078], ["Pt", "4b", 0.0758, 0.251, 0.1094], ["Ag", "2a", 0.3246, 0, 0.3451], ["Ag", "2a", 0.6583, 0, 0.8496], ["Ag", "2a", 0.8247, 0, 0.1102], ["Ag", "4b", 0.4084, 0.2488, 0.6111]], "relaxed_in": "r²SCAN", "starting_structure": "a calculated one from the Alexandria database"}, "values": {"mean_charges_e": {"Ba": 0.84, "Pt": -1.91, "Ag": -1.55}, "charges_of_unlike_sites_e": {"Ba1": 0.88, "Ba2": 0.81, "Ba3": 0.85, "Ba4": 0.88, "Ba5": 0.67, "Ba6": 0.92, "Ba7": 0.94, "Ba8": 0.82, "Ba9": 0.84, "Ba10": 0.79, "Ba11": 0.86, "Ba12": 0.86, "Pt1": -1.94, "Pt2": -1.89, "Ag1": -1.6, "Ag2": -1.62, "Ag3": -1.48, "Ag4": -1.52}, "mean_basin_volumes_Å3": {"Ba": 48.6, "Pt": 46.8, "Ag": 54.1}}, "ground_state": {"method": "r²SCAN", "program": "our DFT code", "energy_above_hull_meV_per_atom": 41, "magnetic_order": "none"}, "run_times": {"this_property": ["Our DFT code, r²SCAN single point with Bader charges (24 atoms, 96 k-points): 2.8 min on 16 vCPUs (Intel Xeon)."]}}